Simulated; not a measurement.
{"formula": "ZnGaAlS4", "space_group": "I-4", "property": "piezoelectric response", "method": {"name": "r²SCAN, from the Berry phases and stresses of strained cells, the Born charges and the vibrations at Γ, at 0 K", "program": "dft", "known_error": "In our tests of r²SCAN on three crystals like wurtzite, d₃₃ was 2 to 20% from the measured one, and a soft crystal's coefficients, or those whose electrons' and atoms' parts largely cancel, can be much further off."}, "notes": ["The coefficients are the independent ones of one domain, in Voigt's notation, with x along a and y in the plane of a and b. e is for a held strain, and d for a free crystal. Both change sign in the inverted crystal.", "The remaining notes are on the crystal's structure and ground state.", "The gap in r²SCAN is typically 20 to 30% too narrow, by our tests."], "caution": "Some of these results are doubtful; see the notes after them.", "values": {"largest_longitudinal_e_C_per_m2": 0.16, "largest_longitudinal_d_pC_per_N": 1.8, "largest_shear_d_pC_per_N": 3.8, "size_of_hydrostatic_d_pC_per_N": 0.0, "largest_longitudinal_g_mV_m_per_N": 25.7, "largest_thickness_coupling_k2_percent": 0.3, "largest_shear_thickness_coupling_k2_percent": 0.7, "largest_clamped_film_e31f_C_per_m2": 0.17, "largest_harvesting_figure_GPa": 0.37, "e_C_per_m2": {"e14": 0.13, "e15": 0.0, "e31": 0.0, "e36": 0.17}, "d_pC_per_N": {"d14": 2.8, "d15": 0.1, "d31": 0.0, "d36": 3.8}, "elastic_constants_GPa": {"C11": 73.9, "C12": 35.5, "C13": 40.6, "C33": 81.8, "C44": 44.5, "C66": 43.6, "C16": 1.2}}, "structure": {"cell": {"a": 5.311, "c": 10.383}, "sites": [["Zn", "2a", 0, 0, 0], ["Ga", "2c", 0, 0.5, 0.25], ["Al", "2b", 0, 0, 0.5], ["S", "8g", 0.2406, 0.2466, 0.6284]], "relaxed_in": "r²SCAN", "starting_structure": "a calculated one from the Materials Project"}, "ground_state": {"method": "r²SCAN", "program": "dft", "energy_above_hull_meV_per_atom": 3, "magnetic_order": "none"}, "notes_on_the_results": {"notes": ["The longitudinal e is largest in size along (x, y, z) = (0.58, 0.58, 0.58), at +0.16 C/m². Of that, −0.63 comes from the electrons with the atoms held, and +0.79 from the atoms' shifts.", "A plate's most nearly longitudinal thickness vibration has a coupling k² of up to 0.3%, with the plate's normal along (x, y, z) = (0.59, 0.59, 0.56). Along it, the static permittivity with the cell held is 8.0, and the stiffness against stretching is 110 GPa. A shear thickness vibration's k² is up to 0.7%, with the normal along (x, y, z) = (0.72, 0.00, 0.70). Its motion is along (x, y, z) = (0.01, 1.00, −0.02), with an e of 0.15 C/m² in size and a stiffness at zero field of 44.0 GPa. The static permittivity along that normal is 8.1.", "In a film that its substrate holds in the plane, the transverse coefficient e₃₁,f, which is the charge on its faces for a stretch in the plane, is up to 0.17 C/m² in size, with the film's normal along c. With that normal, e₃₁,f is −0.17 C/m² for a stretch along (x, y, z) = (−0.70, 0.71, 0.00), against +0.17 for one across that. Of the −0.17, +0.56 comes from the electrons with the atoms held, and −0.73 from the atoms' shifts. The harvesting figure e₃₁,f²/ε is up to 0.37 GPa, with the normal along c, where the film's relative permittivity is 8.4.", "In size, the largest longitudinal d is 1.8 pC/N, along (x, y, z) = (0.58, 0.58, 0.58). The largest voltage coefficient g of a plate with electrodes on its faces, which is d over the free crystal's permittivity, both along its normal, is 25.7 mV m/N, along (x, y, z) = (0.58, 0.58, 0.57). The largest shear coefficient of any cut is 3.8 pC/N in size, with the field along c, and the shear in the plane normal to the field. The crystal isn't polar, so an equal pressure on all sides gives no polarisation.", "The electrons' and the atoms' parts largely cancel, so e and the figures that follow from it are rough."]}, "run_times": {"this_property": ["r²SCAN DFPT Γ-point phonons, permittivity and Born charges with their ground state (7 atoms, 75 k-points, further k-points of its own for the field's response): 15 s on 16 vCPUs (AMD EPYC).", "r²SCAN single point with Berry-phase polarisation, 5 runs (7 atoms, 5×5×5 k-mesh): 10 to 17 s each on 4 vCPUs (AMD EPYC), summing to 65 s.", "Together these used 8.3 vCPU-minutes."]}}